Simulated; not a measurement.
{"formula": "Rb4CuAuP2", "space_group": "C2/m", "property": "band gap", "method": {"name": "HSE06, without phonons or spin–orbit coupling, but for the values that name the coupling", "program": "dft", "known_error": "In our tests on 80 compounds of Cu or Ag, HSE06 missed the measured gap by 0.35 eV on average, and was usually too narrow."}, "notes": ["The change that spin–orbit coupling makes to the gap is from HSE06 made self-consistent with it."], "values": {"band_gap_eV": 1.65, "gap_type": "direct", "valence_top_at": "Γ", "conduction_bottom_at": "Γ", "least_direct_gap_eV": 1.65, "band_gap_with_spin_orbit_eV": 1.61, "least_direct_gap_with_spin_orbit_eV": 1.61}, "structure": {"cell": {"a": 7.585, "b": 10.232, "c": 6.008, "beta": 91.18}, "sites": [["Rb", "8j", 0.144, 0.3304, 0.2523], ["Cu", "2a", 0, 0, 0], ["Au", "2c", 0, 0, 0.5], ["P", "4i", 0.2322, 0, 0.2336]], "relaxed_in": "r²SCAN+rVV10", "starting_structure": "a calculated one from the Open Quantum Materials Database"}, "ground_state": {"method": "r²SCAN+rVV10", "program": "dft", "energy_above_hull_meV_per_atom": 0, "band_gap_eV": 1.17, "band_gap_with_spin_orbit_eV": 1.12, "magnetic_order": "none"}, "run_times": {"this_property": ["HSE06 single point with band energies (8 atoms, 80 k-points, bands at 3 k-points): 34 s on 16 vCPUs (Intel Xeon).", "HSE06 single point (8 atoms, 3×3×3 k-mesh): 5 s on 16 vCPUs (AMD EPYC).", "HSE06+SOC single point (8 atoms, 3×3×3 k-mesh): 42 s on 16 vCPUs (Intel Xeon).", "Together these used 22 vCPU-minutes."]}}